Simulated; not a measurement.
{"material": "amorphous SiO₂/largely crystalline HfO₂ with an oxide layer of 50% Po and 50% Y, at 3.6×10¹⁴ cations/cm²", "family": "thinner and thicker dipole layers between amorphous silica and largely crystalline hafnia", "design": {"dopant": "Y", "codopant": "Po", "share": 50, "cations": 4}, "added_cations_1e14_per_cm2": {"Po": 1.81, "Y": 1.81}, "method": "Learned potentials made this structure. NEP89 quenched the two films, and PET-MAD relaxed them, and then, with every mass set to 25 u, melted the middle of the stack at 5000 K, held it at 3200 K for 4.5 ps, cooled it to 1400 K in 9 ps and then to 100 K, and relaxed it. r²SCAN at 500 eV (PAW, Γ point, dipole correction) then relaxed it for up to 12 steps, towards 0.12 eV/Å. Atoms tagged 0 stayed where the potentials put them, and those tagged 2 moved as one body. The undoped stacks' and crystalline oxides' values were calculated beforehand in the DFT code, with the same PAW files. A threshold shift is the vacuum step of a blank, which is the same stack with a layer of HfO₂, less this stack's. The blank's layer has as many cations as this one. What HSE06 adds to the blank is taken from a blank with eight. No cell was tested for whether bonds still join the silica to the hafnia.", "check_against_measurements": "At this dose the method failed its check. With La, Al and Y, mean shifts from the blank were 0.165 V off, where predicting no shift gives 0.166, though the three came out in the measured order. From the stack with no layer, which wasn't the check's zero, they were 0.05 V off. The measured values were interpolated or scaled from other doses, and the other elements and quantities are unchecked at this one. No measured shift was compared for Po. Measured with Y alone, in other stacks: −0.14 V for 0.1 nm of its oxide, and −0.22 V for 0.7 nm (Zheng et al., IEEE Transactions on Electron Devices, 2022).", "limits": "There is no silicon channel, gate metal or fixed charge, and the layer was put at the interface by hand. The potentials have no explicit long-range electrostatics. PET-MAD's energies favour large dipoles more than r²SCAN's do, so it probably exaggerates differences between layers. The slab's free faces can set its gap. The melt's height is fixed by an assumed volume for each oxide, which the added thickness mostly repeats.", "note": "This is one small glass. Its step scatters from glass to glass by 0.6 to 1.2 V, depending on the layer, so only the mean of many is a prediction. A state's shares are as the DFT code divides it among the atoms, and another division would give other shares.", "zero_of_the_shifts": "The blank only adds HfO₂ to HfO₂, which should shift nothing, yet its vacuum step lies 0.21 ± 0.05 V from that of the stack with no layer, for an unknown cause. So the zero of these shifts is unsure by about that much, and those from the blank were mostly more negative than the measured ones.", "threshold_shift_of_all_cells_V": {"mean": -0.517, "standard_error": 0.073, "cells": 127, "mean_from_the_stack_with_no_layer": -0.297}, "r2SCAN": {"vacuum_step_hafnia_less_silica_eV": -0.705, "slab_gap_eV": 3.491, "highest_filled_state_shares": {"Si": 0.0, "O": 0.94, "Hf": 0.06, "Y": 0.0, "Po": 0.0}, "lowest_empty_state_shares": {"Si": 0.0, "O": 0.41, "Hf": 0.58, "Y": 0.0, "Po": 0.0}, "threshold_shift_V": -1.464, "largest_force_left_eV_per_angstrom": 0.112, "dopants": {"Po": {"effective_coordination_number": 3.54, "oxygen_bond_angstrom": 2.082, "share_of_its_oxygens_on_Si": 0.5, "share_of_its_oxygens_on_Hf": 0.38}, "Y": {"effective_coordination_number": 4.89, "oxygen_bond_angstrom": 2.192, "share_of_its_oxygens_on_Si": 0.55, "share_of_its_oxygens_on_Hf": 0.45}}, "Si_O_Si_bridges": 40, "oxygens_on_one_Si": 16, "O_O_bonds": 0}, "structure_from_the_learned_potentials": {"cell_angstrom": [10.5, 10.5, 28.0], "elements": "Si Si O O Si O Si O Si Si O O O O O O Si O O Si O O Si O O O O O Si O O O O Si O O Si Si O O Si O Si Si O O Si Si O O O O O O Si O O O O O O O Si O O Si O Si Si O O Si O O O O O O Hf O Hf O O O Hf O O O O O O O Hf O O Hf O O O Hf O Hf Hf Hf Hf O Hf O Hf Hf O Hf O O O O O Hf O O Hf Hf O O Hf Hf O O O O O O O O O Hf Hf O O O Hf O Hf Hf O Y O O O O Po Po O O Y", "tags": "01010000111000011101111001001111111001100001110001010110001110011110111022211112211121111122122211112122122121122121211221212111121112221121111211111111111", "positions_angstrom": [[4.026, 0.804, 5.983], [7.187, 5.794, 11.674], [7.85, 9.579, 5.136], [6.436, 7.846, 9.37], [6.425, 9.243, 5.894], [7.815, 1.216, 8.35], [9.622, 6.257, 5.812], [5.628, 2.714, 8.63], [7.359, 8.484, 10.526], [9.168, 3.896, 10.495], [4.23, 7.106, 17.571], [0.784, 2.546, 5.292], [5.471, 4.987, 5.343], [0.204, 5.222, 5.111], [9.85, 6.064, 7.43], [4.336, 6.517, 8.963], [7.042, 2.284, 9.279], [2.222, 9.975, 9.445], [6.724, 6.075, 7.404], [5.956, 6.367, 8.902], [10.276, 4.704, 9.659], [3.624, 4.209, 9.919], [9.333, 0.021, 13.644], [9.876, 7.841, 5.465], [8.093, 5.905, 5.302], [6.877, 1.623, 10.729], [2.8, 4.302, 5.231], [1.184, 4.244, 7.304], [0.435, 1.277, 18.063], [9.836, 2.582, 11.16], [1.769, 6.092, 8.857], [2.756, 2.165, 8.717], [7.815, 7.323, 11.542], [4.012, 3.257, 8.688], [6.394, 5.504, 10.249], [3.598, 0.368, 7.516], [8.024, 10.09, 8.26], [3.083, 5.764, 9.79], [8.392, 0.105, 14.932], [4.524, 2.376, 5.826], [1.084, 0.961, 5.595], [5.212, 10.276, 5.51], [9.383, 9.387, 5.706], [0.435, 2.133, 12.274], [8.44, 4.762, 11.674], [6.331, 0.982, 13.168], [1.238, 4.073, 5.692], [2.177, 0.593, 8.305], [4.113, 4.438, 7.483], [6.291, 5.718, 13.047], [6.049, 7.687, 5.496], [2.7, 6.107, 11.289], [2.629, 0.649, 5.114], [8.396, 9.391, 9.675], [5.581, 5.338, 14.531], [6.734, 9.429, 7.496], [9.28, 9.691, 7.311], [1.032, 0.646, 7.182], [8.053, 3.52, 9.387], [1.037, 3.421, 13.009], [10.278, 1.345, 13.549], [10.432, 10.447, 5.013], [4.257, 4.004, 5.926], [3.125, 1.378, 13.735], [10.271, 9.216, 13.738], [2.83, 0.576, 12.362], [4.061, 0.655, 11.288], [0.467, 5.274, 8.324], [7.049, 0.514, 11.882], [9.364, 1.22, 17.71], [1.53, 1.178, 11.59], [6.55, 6.152, 5.809], [5.438, 9.945, 22.175], [7.904, 8.526, 20.832], [2.888, 10.069, 22.288], [4.171, 6.146, 14.554], [1.375, 1.365, 16.708], [0.163, 1.345, 20.331], [2.549, 3.058, 17.146], [10.411, 10.096, 22.331], [9.74, 1.522, 21.978], [4.134, 0.017, 18.249], [0.186, 8.347, 20.246], [6.639, 6.536, 18.629], [9.507, 4.86, 21.845], [8.685, 4.813, 17.113], [2.012, 7.742, 14.677], [6.346, 5.61, 16.03], [9.386, 8.888, 16.925], [0.152, 4.924, 20.133], [2.999, 6.726, 22.216], [7.928, 4.674, 20.661], [5.204, 1.705, 18.213], [0.503, 3.185, 22.125], [8.373, 6.552, 22.306], [6.659, 10.13, 20.605], [5.715, 3.704, 14.693], [6.734, 0.025, 18.611], [5.277, 5.193, 20.196], [2.618, 6.678, 16.389], [5.468, 1.47, 20.369], [5.089, 8.874, 17.966], [4.143, 8.408, 21.726], [1.833, 3.181, 20.599], [8.015, 10.471, 16.855], [2.656, 8.435, 20.312], [1.544, 10.132, 20.682], [6.679, 1.592, 16.469], [4.195, 1.222, 21.979], [10.492, 4.109, 14.506], [3.468, 4.864, 16.859], [9.565, 8.201, 21.883], [0.313, 6.612, 22.187], [5.345, 8.516, 19.998], [2.733, 4.973, 20.371], [0.968, 4.227, 16.285], [5.72, 1.912, 22.987], [5.056, 5.18, 18.178], [2.149, 8.633, 17.019], [8.59, 3.132, 22.687], [6.869, 6.5, 20.788], [10.434, 5.143, 18.002], [7.978, 1.042, 21.257], [0.068, 5.864, 13.703], [4.262, 5.109, 21.88], [7.911, 6.975, 17.027], [4.16, 8.238, 11.142], [4.269, 9.756, 15.479], [8.377, 7.025, 15.104], [3.419, 3.186, 22.049], [1.562, 6.504, 18.509], [8.551, 0.01, 12.213], [8.695, 3.436, 14.765], [5.491, 6.938, 22.163], [2.673, 1.317, 20.458], [1.626, 6.636, 20.618], [7.291, 3.6, 16.131], [9.388, 6.834, 18.499], [5.951, 4.465, 22.667], [3.751, 3.143, 18.793], [10.19, 7.472, 14.682], [0.425, 6.707, 16.451], [0.405, 8.295, 18.065], [6.78, 2.979, 21.747], [6.409, 9.612, 11.244], [5.08, 1.407, 14.716], [0.899, 10.278, 18.654], [4.068, 2.039, 16.52], [2.607, 9.56, 12.939], [6.762, 8.708, 16.839], [2.301, 9.908, 15.186], [4.343, 9.683, 9.897], [0.947, 2.879, 18.59], [6.254, 3.603, 17.97], [3.239, 7.347, 12.834]]}, "structure_after_r2SCAN": {"cell_angstrom": [10.5, 10.5, 28.0], "elements": "Si Si O O Si O Si O Si Si O O O O O O Si O O Si O O Si O O O O O Si O O O O Si O O Si Si O O Si O Si Si O O Si Si O O O O O O Si O O O O O O O Si O O Si O Si Si O O Si O O O O O O Hf O Hf O O O Hf O O O O O O O Hf O O Hf O O O Hf O Hf Hf Hf Hf O Hf O Hf Hf O Hf O O O O O Hf O O Hf Hf O O Hf Hf O O O O O O O O O Hf Hf O O O Hf O Hf Hf O Y O O O O Po Po O O Y", "tags": "01010000111000011101111001001111111001100001110001010110001110011110111022211112211121111122122211112122122121122121211221212111121112221121111211111111111", "positions_angstrom": [[4.026, 0.804, 5.983], [7.272, 5.904, 11.63], [7.85, 9.579, 5.136], [6.368, 7.917, 9.408], [6.425, 9.243, 5.894], [7.815, 1.216, 8.35], [9.622, 6.257, 5.812], [5.628, 2.714, 8.63], [7.324, 8.563, 10.534], [9.151, 3.938, 10.481], [3.851, 7.708, 17.718], [0.784, 2.546, 5.292], [5.471, 4.987, 5.343], [0.204, 5.222, 5.111], [9.85, 6.064, 7.43], [4.335, 6.536, 8.994], [7.025, 2.266, 9.303], [2.178, 10.008, 9.471], [6.724, 6.075, 7.404], [5.956, 6.415, 8.906], [10.273, 4.706, 9.64], [3.624, 4.228, 9.922], [9.142, 0.514, 13.877], [9.876, 7.841, 5.465], [8.093, 5.905, 5.302], [6.788, 1.617, 10.751], [2.8, 4.302, 5.231], [1.184, 4.244, 7.304], [0.12, 1.96, 18.03], [9.81, 2.656, 11.183], [1.772, 6.099, 8.83], [2.763, 2.168, 8.716], [7.923, 7.412, 11.467], [4.016, 3.268, 8.698], [6.464, 5.569, 10.228], [3.598, 0.368, 7.516], [8.024, 10.09, 8.26], [3.066, 5.779, 9.801], [8.122, 0.726, 15.079], [4.524, 2.376, 5.826], [1.084, 0.961, 5.595], [5.212, 10.276, 5.51], [9.383, 9.387, 5.706], [0.374, 2.417, 12.382], [8.501, 4.852, 11.658], [5.96, 1.016, 13.183], [1.238, 4.073, 5.692], [2.177, 0.593, 8.305], [4.113, 4.438, 7.483], [6.456, 5.907, 13.013], [6.049, 7.687, 5.496], [2.625, 6.142, 11.271], [2.629, 0.649, 5.114], [8.374, 9.46, 9.702], [5.553, 5.713, 14.392], [6.734, 9.429, 7.496], [9.28, 9.691, 7.311], [1.032, 0.646, 7.182], [8.024, 3.512, 9.415], [0.942, 3.776, 13.022], [10.093, 1.826, 13.698], [10.432, 10.447, 5.013], [4.257, 4.004, 5.926], [3.053, 1.64, 13.807], [10.17, 9.784, 14.118], [2.773, 0.775, 12.47], [3.922, 0.778, 11.314], [0.467, 5.274, 8.324], [6.871, 0.587, 11.999], [9.03, 1.933, 17.756], [1.429, 1.368, 11.782], [6.55, 6.152, 5.809], [5.066, 10.624, 22.263], [7.532, 9.205, 20.92], [2.517, 10.748, 22.376], [4.159, 6.425, 14.169], [1.032, 2.056, 16.662], [-0.184, 2.046, 20.447], [2.308, 3.689, 17.178], [10.04, 10.775, 22.419], [9.368, 2.201, 22.066], [3.775, 0.687, 18.381], [-0.18, 9.033, 20.333], [6.323, 7.125, 18.658], [9.135, 5.538, 21.933], [8.366, 5.427, 17.264], [1.85, 8.084, 14.884], [6.204, 6.11, 15.91], [8.986, 9.541, 17.155], [-0.2, 5.562, 20.226], [2.628, 7.405, 22.304], [7.556, 5.353, 20.749], [4.889, 2.331, 18.282], [0.132, 3.864, 22.213], [8.001, 7.231, 22.394], [6.288, 10.809, 20.693], [5.651, 4.088, 14.687], [6.375, 0.698, 18.694], [4.923, 5.848, 20.284], [2.161, 7.173, 16.693], [5.096, 2.149, 20.457], [4.69, 9.532, 17.956], [3.771, 9.087, 21.814], [1.461, 3.86, 20.687], [7.688, 11.097, 17.005], [2.284, 9.114, 20.4], [1.173, 10.811, 20.77], [6.384, 2.179, 16.564], [3.823, 1.901, 22.067], [10.392, 4.498, 14.544], [3.283, 5.467, 16.831], [9.193, 8.88, 21.971], [-0.059, 7.291, 22.275], [4.979, 9.177, 20.068], [2.362, 5.652, 20.459], [0.791, 4.994, 16.339], [5.349, 2.591, 23.075], [4.771, 5.798, 18.27], [1.766, 9.239, 17.137], [8.219, 3.811, 22.775], [6.497, 7.179, 20.876], [10.065, 5.765, 18.137], [7.607, 1.721, 21.345], [-0.068, 6.271, 13.757], [3.891, 5.788, 21.968], [7.62, 7.623, 17.097], [3.978, 8.353, 11.264], [4.086, 10.196, 15.813], [8.149, 7.704, 15.168], [3.047, 3.865, 22.138], [1.206, 7.124, 18.604], [8.394, 0.276, 12.449], [8.585, 3.994, 14.949], [5.12, 7.617, 22.251], [2.301, 1.996, 20.546], [1.255, 7.315, 20.706], [7.092, 4.166, 16.25], [9.049, 7.459, 18.643], [5.579, 5.144, 22.755], [3.443, 3.799, 18.83], [9.979, 7.896, 14.729], [-0.022, 7.372, 16.594], [0.027, 8.979, 18.189], [6.408, 3.658, 21.835], [6.382, 9.638, 11.323], [4.977, 1.915, 14.778], [0.55, 10.992, 18.705], [3.787, 2.622, 16.521], [2.525, 9.791, 13.109], [6.445, 9.32, 16.962], [2.166, 10.305, 15.282], [4.237, 9.758, 10.028], [0.646, 3.52, 18.614], [5.954, 4.222, 18.021], [2.839, 7.476, 12.86]]}, "run_times": ["melt and quench of 2 cells with the learned potential PET-MAD, 64 runs (155 atoms): 2,011 to 4,575 s each on 4 vCPUs (AMD EPYC, Intel Xeon).", "r²SCAN relaxation, 128 runs (155 atoms): 317 to 1,698 s each on 16 vCPUs (AMD EPYC, Intel Xeon).", "HSE06 single point, 4 runs (155 atoms): 602 to 861 s each on 16 vCPUs (AMD EPYC)."]}